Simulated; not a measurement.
{"film": "amorphous In–Ga oxide (In:Ga = 1:5)", "defect": "one H in an oxygen vacancy", "method": "Plane-wave PAW DFT in VASP 6.6.1, with the potentials In_d, Ga_d_GW, Zn, O and H, at 450 eV, in a periodic amorphous cell of about 72 metal atoms, made self-consistent at the one k-point (¼, ¼, ¼). Each run begins with a rough one in PBEsol, which in a charged cell gives a BRMIX warning, as it starts from neutral atoms. Every run is a single point at a structure that r²SCAN relaxed in our DFT code, in a cell that a learned potential had quenched. A defect's structure is a minimum from a search about one site. It needn't be the lowest there, nor its charge the stable one. The cell has one defect for about 100 O, and a uniform background cancels any charge. Its O are matched to the perfect film's by the least movement, which also names any vacant site, and a distance from the defect is from the nearest of that site and its H. r²SCAN and LAK are meta-GGAs, and HSE06 is a screened hybrid. A quadrupole coupling, as NMR sees it, is C_Q = eQV_zz/h, where V_zz is the largest principal value in size of the electric field gradient at the nucleus, with the atoms at rest and no spin. η is that tensor's asymmetry, from 0 to 1, and near 1 the sign of C_Q means little. Q is 2.85783 for ²H, −25.58 for ¹⁷O, 772 for ¹¹⁵In, 107 for ⁷¹Ga and 122 for ⁶⁷Zn, in mb (Pyykkö, Mol. Phys. 116, 1328, 2018), the last good to 8%. The cores are frozen, so their polarisation is left out. The atoms described are any H, any hydroxyl's O, the nearest metal to any H on metal and, where electrons are trapped, the nearby metal or pair of metals whose spheres gain most s electrons in r²SCAN. Beside an H, those must also match the metals that hold the electrons in our DFT code. If that leaves no O or no metal, the most changed one is added, which is that within 4 Å whose 1s level the defect moves most, up or down. In, Ga and Zn count as bonded to O within 2.65, 2.35 and 2.5 Å, and to H within 2.45, 2.2 and 2.25, and H to O within 1.3.", "film's_making": "The film is modelled by 8 cubic, periodic and stoichiometric cells of 180 atoms, with no surface and no hydrogen of their own. A learned potential cooled each from a melt, at 10 K/ps from 1,900 to 700 K, at no pressure. r²SCAN relaxed the cells to zero pressure, though a cube keeps a shear stress of about 1 GPa, and aged them: it put a vacancy (neutral, and +2) or a proton at each O, or a hydride beside each metal atom, relaxed, undid that and relaxed again, and kept any form that was over 0.04 eV lower with no O–O or metal–metal bond. A wider search can still find lower ones. A sputtered or ALD film isn't made so, and its structure may differ.", "known_errors": "Against PySCF's r²SCAN with all electrons in 11 small molecules, the gradients at In, Ga and Zn were on average 10 to 12% too small with the usual potentials, and 2 to 4% with semicore ones, which free the next s and p shells. With either they were about 4% too small at O, and 3% too large at H. In four cells of amorphous InGaZnO₄, semicore potentials raised In's by 10%, Ga's by 9% and Zn's by 4%. No value here is corrected for that. In five defects' cells with the usual potentials, a cutoff of 600 eV or four k-points moved an element's in r²SCAN by under 1% on average. No larger cell was tried, and no second code has repeated a film.", "lab_check": "Against seven measured couplings of Zn, Ga and O in crystalline oxides and hydroxides, r²SCAN's median miss was 20%, which misses our bar of 15%, LAK's 20% and HSE06's 18%. r²SCAN's were 20 to 26% too small at three Ga, 43% at the one Zn, and up to 17% too large at three O. With semicore potentials, which we tried afterwards, its median miss was 18%. We found none at In or H, or in a film.", "series": "Quadrupole couplings: single H atoms in oxygen vacancies in amorphous In–Ga oxide (In:Ga = 1:5)", "cell": {"name": "cell 5, site 128", "atoms_with_no_defect": "In12 Ga60 O108", "side_Å": 12.96, "film's_density_g/cm³": 5.5}, "charge": "−1", "hydrogen_is": "H on metal", "metals_about_the_vacant_site_in_the_perfect_film": "InGa2", "atoms_within_4_Å_of_the_defect_or_described_below,_by_their_numbers_in_this_cell,_xyz_in_Å": "the vacant site: -0.37 -0.31 1.42; H 179: 0.00 0.00 0.00; Ga 66: -1.21 0.97 -0.17; Ga 26: 1.06 0.47 1.92; In 2: -1.37 -0.05 2.86; O 88: 1.38 1.80 0.61; O 120: -2.48 0.74 1.15; O 132: -1.72 0.02 -1.71; Ga 25: 1.93 1.16 -1.05; O 169: 0.77 -1.96 -1.53; Ga 54: -0.20 -0.72 -2.50; O 150: 0.28 -3.02 1.44; O 156: 0.86 0.75 -2.54; O 160: 2.37 -0.86 1.51; O 122: -0.98 -1.83 4.00; O 83: -1.07 2.85 -0.17; Ga 44: -0.13 -3.04 -0.35; O 147: -1.91 -2.57 -0.44; Ga 17: 1.91 -2.52 2.11; O 74: 1.86 0.99 3.57; O 151: -0.89 1.89 3.95; O 137: 3.22 -0.11 -1.20; Ga 22: -3.06 -1.21 -1.26; In 0: -1.31 -3.54 2.75; O 140: -3.13 -2.67 2.18; Ga 19: 0.51 3.66 0.59; O 91: -3.09 0.38 4.09; O 73: 1.99 -2.13 3.91; O 108: 2.04 2.78 -1.94", "about_this_form": ["A wider search in r²SCAN has since found a lower form at this site and charge.", "Its H is bonded as at charge +1, and metals nearby trap the two further electrons. Except in Ga-rich films with no In, such forms nearly always lie over their site's form at +1 in HSE06, even with the Fermi level at the conduction edge."], "nuclei": [{"nucleus": "²H of atom 179", "is": "an H on metal", "neighbours_(and_how_many_O_each_metal_has)": "Ga at 1.56 Å (3 O); nearest O at 2.35 and 2.43 Å", "C_Q_MHz": {"r²SCAN": 0.071, "LAK": 0.073, "HSE06": 0.072}, "η": {"r²SCAN": 0.12, "LAK": 0.13, "HSE06": 0.12}}, {"nucleus": "¹⁷O of atom 140", "is": "the most changed O within 4 Å", "neighbours_(and_how_many_O_each_metal_has)": "Ga at 1.85 Å (4 O), Ga at 1.91 Å (5 O), In at 2.10 Å (5 O)", "from_the_defect_Å": 3.71, "in_the_perfect_film": "Ga at 1.91 Å (4 O), Ga at 2.00 Å (5 O), In at 2.18 Å (5 O), In at 2.33 Å (6 O)", "moved_from_there_Å": 0.26, "in_the_perfect_film_in_r²SCAN": {"C_Q_MHz": 2.74, "η": 0.49}, "C_Q_MHz": {"r²SCAN": -3.5, "LAK": -3.31, "HSE06": 3.67}, "η": {"r²SCAN": 0.99, "LAK": 0.94, "HSE06": 0.96}}, {"nucleus": "⁷¹Ga of atom 66", "is": "the nearest metal to an H on metal", "neighbours": "O at 1.85, 1.87 and 1.89 Å; H at 1.56 Å; nearest metal Ga at 3.05 Å", "from_the_defect_Å": 1.56, "in_the_perfect_film": "O at 1.87, 1.90, 1.94, 1.94 and 2.08 Å; nearest metal Ga at 2.86 Å", "moved_from_there_Å": 0.43, "in_the_perfect_film_in_r²SCAN": {"C_Q_MHz": 5.2, "η": 0.92}, "C_Q_MHz": {"r²SCAN": -22.5, "LAK": -22.4, "HSE06": -22.8}, "η": {"r²SCAN": 0.29, "LAK": 0.28, "HSE06": 0.29}}, {"nucleus": "¹¹⁵In of atom 2", "is": "a metal with a share of the trapped electrons", "neighbours": "O at 2.15, 2.16, 2.19 and 2.27 Å; nearest metal Ga at 2.65 Å", "from_the_defect_Å": 1.77, "in_the_perfect_film": "O at 2.05, 2.08, 2.11, 2.13, 2.33 and 2.65 Å; nearest metal Ga at 3.08 Å", "moved_from_there_Å": 0.74, "s_electrons_gained_in_r²SCAN": 0.13, "in_the_perfect_film_in_r²SCAN": {"C_Q_MHz": 395, "η": 0.2}, "C_Q_MHz": {"r²SCAN": 322, "LAK": 326, "HSE06": 340}, "η": {"r²SCAN": 0.69, "LAK": 0.76, "HSE06": 0.72}}, {"nucleus": "⁷¹Ga of atom 26", "is": "a metal with a share of the trapped electrons", "neighbours": "O at 1.90, 1.90 and 1.91 Å; nearest metal In at 2.65 Å", "from_the_defect_Å": 1.7, "in_the_perfect_film": "O at 1.82, 1.83, 1.84 and 1.86 Å; nearest metal Ga at 2.86 Å", "moved_from_there_Å": 0.36, "s_electrons_gained_in_r²SCAN": 0.09, "in_the_perfect_film_in_r²SCAN": {"C_Q_MHz": -17.6, "η": 0.42}, "C_Q_MHz": {"r²SCAN": -16.1, "LAK": -18.0, "HSE06": -16.7}, "η": {"r²SCAN": 0.94, "LAK": 0.83, "HSE06": 0.91}}], "other_atoms_within_4_Å": {"columns": "the atom (and its neighbours), its distance from the defect in Å, C_Q in MHz in the perfect film in r²SCAN, the same here in r²SCAN, LAK and HSE06, and η here in r²SCAN", "rows": ["O 88 (Ga3) 2.35 3.97 6.02 5.70 6.15 0.20", "O 120 (InGa2) 2.38 4.93 5.09 4.73 5.30 0.63", "O 132 (Ga3) 2.43 5.60 4.22 3.99 4.35 0.46", "Ga 25 (4 O) 2.49 -20.3 24.9 25.3 25.7 0.49", "O 169 (InGa2) 2.60 5.72 6.12 5.77 6.31 0.46", "Ga 54 (4 O) 2.61 -12.5 -11.0 -11.0 -11.5 0.94", "O 150 (InGa2) 2.78 6.45 6.06 5.65 6.30 0.26", "O 156 (Ga3) 2.78 3.94 4.39 4.06 4.59 0.39", "O 160 (InGa2) 2.80 5.10 5.10 4.77 5.28 0.45", "O 122 (In2Ga) 3.05 3.72 4.78 4.46 4.92 0.55", "O 83 (Ga3) 3.05 6.69 6.66 6.25 6.89 0.18", "Ga 44 (4 O) 3.06 9.0 -8.3 -8.3 -8.6 0.13", "O 147 (Ga3) 3.24 4.83 4.81 4.51 5.01 0.53", "Ga 17 (4 O) 3.25 10.6 11.8 11.7 12.0 0.45", "O 74 (In2Ga2) 3.35 -2.89 -1.59 -1.52 -1.63 0.87", "O 151 (In2Ga2) 3.39 2.45 2.22 2.06 2.40 0.31", "O 137 (In2Ga) 3.44 3.85 4.04 3.81 4.22 0.92", "Ga 22 (5 O) 3.52 16.8 17.4 17.4 18.0 0.37", "In 0 (5 O) 3.61 137 116 115 122 0.88", "Ga 19 (5 O, was 4 O) 3.74 19.4 -12.2 -12.3 -12.7 0.43", "O 91 (InGa2) 3.87 4.79 -5.07 -4.80 -5.27 0.93", "O 73 (InGa2) 3.88 5.77 5.93 5.59 6.13 0.35", "O 108 (Ga3) 3.96 5.93 5.38 5.11 5.54 0.49"]}, "run_times": ["r²SCAN ground state, with core levels and field gradients, in VASP, 2 runs (180 atoms): 512 to 736 s each on 16 vCPUs (AMD EPYC, Intel Xeon).", "LAK ground state, with core levels and field gradients, in VASP (180 atoms): 937 s on 16 vCPUs (AMD EPYC).", "HSE06 ground state, with core levels and field gradients, in VASP (180 atoms): 2,687 s on 16 vCPUs (Intel Xeon)."]}